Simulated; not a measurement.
{"material": "amorphous SiO₂/largely crystalline HfO₂ with an oxide layer of 75% Nb and 25% Zr", "family": "dipole layers between amorphous silica and largely crystalline hafnia", "design": {"dopant": "Nb", "codopant": "Zr", "share": 25}, "added_cations_1e14_per_cm2": {"Nb": 5.44, "Zr": 1.81}, "method": "Learned potentials made this structure. NEP89 quenched the two films, and PET-MAD relaxed them, and then, with every mass set to 25 u, melted the middle of the stack at 5000 K, held it at 3200 K for 4.5 ps, cooled it to 1400 K in 9 ps and then to 100 K, and relaxed it. r²SCAN at 500 eV (PAW, Γ point, dipole correction) then relaxed it for up to 12 steps, towards 0.12 eV/Å. Atoms tagged 0 stayed where the potentials put them, and those tagged 2 moved as one body. The undoped stacks' and crystalline oxides' values were calculated beforehand in the DFT code, with the same PAW files. A threshold shift is the vacuum step of a blank, which is the same stack with a layer of HfO₂, less this stack's.", "check_against_measurements": "This method missed its check: for six elements, differences between mean shifts were 0.32 V off, where 0.25 was allowed and predicting no change gives 0.44. That supports a large change's direction, and not its size. The other quantities are unchecked. No measured shift was compared for Nb. No measured shift was compared for Zr.", "limits": "There is no silicon channel, gate metal or fixed charge, and the layer was put at the interface by hand. The potentials have no explicit long-range electrostatics. PET-MAD's energies favour large dipoles more than r²SCAN's do, so it probably exaggerates differences between layers. The slab's free faces can set its gap. The melt's height is fixed by an assumed volume for each oxide, which the added thickness mostly repeats.", "note": "This is one small glass. Its step scatters from glass to glass by 0.6 to 1.2 V, depending on the layer, so only the mean of many is a prediction. A state's shares are as the DFT code divides it among the atoms, and another division would give other shares.", "zero_of_the_shifts": "The blank only adds HfO₂ to HfO₂, which should shift nothing, yet its vacuum step lies 0.26 ± 0.05 V from that of the stack with no layer, for an unknown cause. So the zero of these shifts is unsure by about that much, and those from the blank were mostly more negative than the measured ones. This layer's mean shift is negative from the blank and positive from the stack with no layer, so the calculation doesn't show which way it moves a threshold.", "threshold_shift_of_all_cells_V": {"mean": -0.156, "standard_error": 0.06, "cells": 126, "mean_from_the_stack_with_no_layer": 0.112}, "r2SCAN": {"vacuum_step_hafnia_less_silica_eV": -1.426, "slab_gap_eV": 3.196, "highest_filled_state_shares": {"Si": 0.0, "O": 0.95, "Hf": 0.05, "Nb": 0.0, "Zr": 0.0}, "lowest_empty_state_shares": {"Si": 0.01, "O": 0.32, "Hf": 0.03, "Nb": 0.62, "Zr": 0.02}, "threshold_shift_V": 0.159, "largest_force_left_eV_per_angstrom": 0.086, "dopants": {"Nb": {"effective_coordination_number": 4.89, "oxygen_bond_angstrom": 1.939, "share_of_its_oxygens_on_Si": 0.31, "share_of_its_oxygens_on_Hf": 0.42}, "Zr": {"effective_coordination_number": 5.04, "oxygen_bond_angstrom": 2.06, "share_of_its_oxygens_on_Si": 0.3, "share_of_its_oxygens_on_Hf": 0.4}}, "Si_O_Si_bridges": 43, "oxygens_on_one_Si": 10, "O_O_bonds": 0}, "structure_from_the_learned_potentials": {"cell_angstrom": [10.5, 10.5, 30.0], "elements": "Si O Si O O O O O O Si O O Si O O O Si O O O Si O O O Si O O O O O Si O Si Si Si Si Si Si O O O O O Si Si O O O Si O O Si O Si Si O O Si O Si O O O O Si O O O O O Si O O O O Hf O O O O Hf O O Hf O Hf Hf O O O O O Hf O Hf O Hf O Hf Hf Hf O Hf O Hf O Hf O Hf O O Hf O O Hf O Hf O O O O O O Hf Hf Hf Hf O O O O Hf O O O O O O O O O Hf O O O O Nb Zr O O O Nb O O O Nb Nb O O O Nb O O O Zr Nb O O O O O", "tags": "110101100111101110000000111110101111000111001001001010011001101110010001122221121222121211112112111212122211222112112211121112211222222211112212111111111111111111111111111", "positions_angstrom": [[9.131, 5.745, 11.252], [9.975, 0.384, 11.836], [9.562, 9.841, 6.726], [1.96, 1.272, 11.996], [8.583, 8.67, 6.118], [10.42, 4.865, 10.879], [0.951, 5.516, 17.029], [3.155, 3.699, 8.281], [9.185, 4.072, 6.021], [5.475, 2.613, 13.663], [4.127, 10.424, 12.542], [3.67, 0.732, 10.103], [7.976, 8.097, 9.872], [2.905, 9.26, 8.014], [3.506, 8.685, 10.62], [6.02, 3.234, 10.277], [2.892, 9.805, 9.598], [1.441, 1.63, 7.717], [7.373, 2.01, 6.201], [2.531, 6.176, 7.731], [7.741, 3.559, 6.652], [5.068, 5.57, 8.011], [2.299, 7.861, 5.791], [6.284, 1.317, 8.472], [3.568, 1.166, 11.721], [1.292, 2.928, 10.032], [8.701, 9.526, 10.062], [6.743, 3.166, 12.832], [9.585, 3.722, 15.458], [8.574, 0.166, 7.743], [6.86, 8.778, 12.519], [7.752, 3.458, 8.308], [3.571, 5.421, 11.662], [7.076, 2.417, 9.378], [6.408, 4.139, 11.569], [8.525, 0.251, 11.106], [7.122, 0.737, 7.216], [2.515, 6.272, 6.114], [0.587, 4.054, 7.737], [3.282, 6.716, 12.553], [2.032, 3.887, 14.955], [3.489, 5.701, 10.083], [2.121, 0.061, 5.813], [1.067, 1.28, 6.148], [8.448, 6.759, 14.035], [4.037, 5.784, 5.637], [10.129, 0.573, 5.814], [1.334, 10.058, 10.066], [3.575, 5.255, 8.565], [0.416, 9.106, 7.238], [7.725, 4.95, 11.171], [7.108, 8.424, 6.817], [9.325, 6.198, 12.793], [5.492, 5.781, 6.451], [1.964, 9.177, 6.688], [6.888, 7.971, 11.078], [5.205, 1.146, 18.656], [1.657, 3.068, 8.453], [7.347, 8.009, 8.377], [0.982, 3.767, 11.401], [9.063, 6.921, 10.138], [6.373, 9.893, 6.658], [5.104, 4.996, 11.998], [2.389, 4.352, 11.953], [1.024, 10.466, 11.624], [0.985, 2.749, 5.439], [1.237, 5.369, 5.565], [8.141, 1.65, 10.356], [6.233, 7.219, 6.185], [6.572, 4.59, 6.124], [0.334, 4.105, 6.136], [1.619, 9.252, 12.544], [2.301, 6.974, 19.012], [2.237, 8.133, 22.741], [0.474, 3.2, 24.556], [3.986, 7.02, 23.027], [5.732, 5.613, 22.542], [0.726, 9.295, 20.14], [2.206, 1.245, 18.778], [7.49, 0.393, 24.493], [5.57, 0.179, 20.371], [3.982, 3.204, 24.554], [0.481, 0.391, 24.498], [3.98, 1.769, 23.029], [6.251, 10.33, 16.508], [0.486, 7.017, 23.034], [9.344, 5.41, 20.412], [7.478, 3.203, 24.552], [5.734, 3.705, 19.025], [6.105, 8.925, 19.459], [0.464, 6.701, 20.867], [3.89, 2.849, 17.116], [9.229, 4.352, 24.129], [8.425, 9.059, 17.976], [5.714, 5.202, 20.473], [2.225, 0.356, 22.544], [2.184, 5.447, 20.451], [3.827, 8.65, 17.456], [7.558, 2.766, 19.19], [2.228, 4.352, 24.129], [2.038, 0.166, 20.521], [5.73, 2.884, 22.734], [0.589, 8.024, 18.726], [3.979, 5.644, 24.495], [0.476, 1.766, 23.027], [3.992, 8.452, 24.556], [7.409, 7.457, 18.699], [9.268, 3.982, 18.672], [5.731, 4.354, 24.123], [7.486, 8.452, 24.554], [5.737, 8.136, 22.732], [4.191, 7.914, 19.281], [7.598, 4.246, 20.633], [9.229, 5.612, 22.548], [3.936, 2.719, 19.23], [9.143, 1.411, 18.568], [9.239, 9.605, 24.125], [9.24, 8.134, 22.74], [3.941, 1.503, 20.9], [7.975, 8.238, 13.587], [7.591, 6.793, 20.624], [0.491, 8.449, 24.561], [5.569, 6.453, 18.859], [1.798, 0.609, 16.743], [0.416, 2.656, 19.069], [7.482, 1.768, 23.023], [5.739, 9.602, 24.124], [1.138, 1.097, 14.879], [4.018, 6.705, 20.939], [5.734, 0.36, 22.542], [7.477, 5.645, 24.501], [7.486, 7.02, 23.028], [3.983, 0.393, 24.497], [2.227, 2.88, 22.744], [9.235, 0.359, 22.537], [2.222, 5.608, 22.546], [3.758, 9.512, 20.395], [3.871, 5.513, 16.497], [3.908, 4.227, 20.67], [0.975, 2.531, 17.008], [0.48, 5.641, 24.506], [2.238, 9.602, 24.129], [7.159, 1.469, 20.671], [9.228, 2.887, 22.735], [7.06, 2.173, 17.154], [2.276, 3.996, 18.772], [3.469, 8.626, 12.593], [9.437, 5.276, 16.733], [0.504, 4.21, 20.49], [7.342, 10.314, 12.148], [1.018, 9.41, 17.376], [0.524, 2.819, 14.621], [9.351, 6.719, 15.386], [5.672, 1.247, 14.526], [5.832, 7.562, 16.04], [5.329, 1.7, 16.376], [8.171, 0.298, 17.192], [5.442, 8.47, 13.188], [9.182, 0.393, 15.822], [4.302, 2.414, 12.512], [4.68, 9.047, 15.889], [3.747, 0.452, 16.23], [0.642, 1.636, 20.816], [5.34, 3.561, 15.048], [5.944, 5.568, 15.88], [2.457, 4.407, 16.759], [3.372, 8.688, 14.676], [9.441, 6.686, 18.669], [7.438, 5.691, 17.249], [0.29, 3.134, 12.77], [7.156, 5.79, 14.354]]}, "structure_after_r2SCAN": {"cell_angstrom": [10.5, 10.5, 30.0], "elements": "Si O Si O O O O O O Si O O Si O O O Si O O O Si O O O Si O O O O O Si O Si Si Si Si Si Si O O O O O Si Si O O O Si O O Si O Si Si O O Si O Si O O O O Si O O O O O Si O O O O Hf O O O O Hf O O Hf O Hf Hf O O O O O Hf O Hf O Hf O Hf Hf Hf O Hf O Hf O Hf O Hf O O Hf O O Hf O Hf O O O O O O Hf Hf Hf Hf O O O O Hf O O O O O O O O O Hf O O O O Nb Zr O O O Nb O O O Nb Nb O O O Nb O O O Zr Nb O O O O O", "tags": "110101100111101110000000111110101111000111001001001010011001101110010001122221121222121211112112111212122211222112112211121112211222222211112212111111111111111111111111111", "positions_angstrom": [[9.055, 5.752, 11.216], [9.874, 0.386, 11.818], [9.562, 9.841, 6.726], [1.889, 1.207, 11.911], [8.583, 8.67, 6.118], [10.373, 4.928, 10.812], [0.682, 5.195, 16.595], [3.155, 3.699, 8.281], [9.185, 4.072, 6.021], [5.467, 2.497, 13.448], [3.978, 10.314, 12.488], [3.617, 0.646, 10.038], [7.833, 8.142, 9.915], [2.905, 9.26, 8.014], [3.352, 8.598, 10.577], [5.93, 3.282, 10.177], [2.803, 9.752, 9.57], [1.441, 1.63, 7.717], [7.373, 2.01, 6.201], [2.531, 6.176, 7.731], [7.741, 3.559, 6.652], [5.068, 5.57, 8.011], [2.299, 7.861, 5.791], [6.284, 1.317, 8.472], [3.487, 1.072, 11.631], [1.241, 2.922, 10.004], [8.523, 9.585, 10.083], [6.74, 3.104, 12.677], [9.291, 3.398, 15.119], [8.574, 0.166, 7.743], [6.745, 8.83, 12.568], [7.752, 3.458, 8.308], [3.502, 5.356, 11.647], [7.032, 2.444, 9.359], [6.348, 4.142, 11.485], [8.398, 0.296, 11.134], [7.122, 0.737, 7.216], [2.515, 6.272, 6.114], [0.587, 4.054, 7.737], [3.234, 6.65, 12.544], [1.811, 3.545, 14.572], [3.464, 5.68, 10.082], [2.121, 0.061, 5.813], [1.067, 1.28, 6.148], [8.244, 6.7, 13.945], [4.037, 5.784, 5.637], [10.129, 0.573, 5.814], [1.235, 10.047, 9.99], [3.575, 5.255, 8.565], [0.416, 9.106, 7.238], [7.643, 4.972, 11.071], [7.108, 8.424, 6.817], [9.204, 6.12, 12.777], [5.492, 5.781, 6.451], [1.964, 9.177, 6.688], [6.692, 8.054, 11.104], [4.959, 0.899, 18.186], [1.657, 3.068, 8.453], [7.347, 8.009, 8.377], [0.885, 3.777, 11.337], [8.947, 7.01, 10.213], [6.373, 9.893, 6.658], [5.026, 4.918, 12.002], [2.294, 4.32, 11.931], [0.902, 10.448, 11.538], [0.985, 2.749, 5.439], [1.237, 5.369, 5.565], [8.053, 1.706, 10.398], [6.233, 7.219, 6.185], [6.572, 4.59, 6.124], [0.334, 4.105, 6.136], [1.42, 9.17, 12.429], [1.959, 6.764, 18.505], [1.92, 7.831, 22.246], [0.157, 2.897, 24.061], [3.669, 6.717, 22.533], [5.415, 5.31, 22.047], [0.417, 9.03, 19.618], [1.98, 0.965, 18.311], [7.174, 0.09, 23.998], [5.28, -0.135, 19.888], [3.665, 2.901, 24.06], [0.164, 0.088, 24.004], [3.663, 1.466, 22.535], [6.155, 10.118, 16.16], [0.169, 6.714, 22.54], [9.038, 5.149, 19.938], [7.161, 2.9, 24.057], [5.476, 3.406, 18.603], [5.852, 8.652, 18.967], [0.153, 6.422, 20.398], [3.641, 2.628, 16.69], [8.912, 4.05, 23.634], [8.356, 8.773, 17.537], [5.446, 4.952, 19.98], [1.908, 0.054, 22.05], [1.878, 5.212, 19.952], [3.66, 8.574, 17.036], [7.307, 2.48, 18.81], [1.911, 4.049, 23.635], [1.762, -0.144, 20.031], [5.413, 2.582, 22.24], [0.2, 7.813, 18.176], [3.662, 5.341, 24.001], [0.159, 1.464, 22.532], [3.676, 8.149, 24.061], [7.092, 7.22, 18.101], [9.014, 3.683, 18.241], [5.414, 4.051, 23.629], [7.169, 8.15, 24.059], [5.42, 7.834, 22.238], [3.862, 7.627, 18.76], [7.323, 3.948, 20.209], [8.912, 5.31, 22.054], [3.652, 2.467, 18.81], [8.957, 1.132, 18.194], [8.922, 9.302, 23.63], [8.923, 7.832, 22.246], [3.652, 1.206, 20.419], [7.908, 8.225, 13.528], [7.227, 6.469, 20.082], [0.174, 8.147, 24.067], [5.221, 6.158, 18.353], [1.721, 0.283, 16.278], [0.184, 2.372, 18.621], [7.165, 1.466, 22.528], [5.422, 9.299, 23.63], [0.986, 0.742, 14.471], [3.698, 6.435, 20.446], [5.417, 0.057, 22.047], [7.16, 5.342, 24.007], [7.169, 6.717, 22.534], [3.666, 0.09, 24.003], [1.91, 2.578, 22.249], [8.918, 0.057, 22.043], [1.906, 5.306, 22.051], [3.481, 9.22, 19.91], [3.591, 5.366, 16.057], [3.612, 3.971, 20.196], [0.758, 2.194, 16.527], [0.163, 5.339, 24.012], [1.921, 9.299, 23.635], [6.877, 1.146, 20.225], [8.911, 2.584, 22.241], [6.934, 1.916, 16.804], [2.003, 3.727, 18.308], [3.22, 8.561, 12.546], [9.163, 4.915, 16.408], [0.224, 3.941, 20.012], [7.231, 10.364, 12.199], [0.803, 9.163, 16.869], [0.265, 2.456, 14.378], [9.044, 6.589, 15.337], [5.711, 1.126, 14.259], [5.848, 7.432, 16.107], [5.179, 1.537, 16.075], [8.06, 0.05, 16.796], [5.378, 8.55, 13.407], [9.031, 0.313, 15.407], [4.285, 2.311, 12.323], [4.67, 8.868, 15.503], [3.703, 0.245, 15.736], [0.387, 1.348, 20.332], [5.215, 3.407, 14.818], [5.679, 5.397, 15.622], [2.226, 4.176, 16.306], [3.119, 8.495, 14.521], [9.124, 6.379, 18.212], [7.148, 5.239, 16.926], [0.111, 3.021, 12.569], [6.876, 5.798, 14.103]]}, "run_times": ["melt and quench of 2 cells with the learned potential PET-MAD, 64 runs (171 atoms): 4,089 to 6,558 s each on 4 vCPUs (AMD EPYC).", "r²SCAN relaxation, 128 runs (171 atoms): 105 to 1,025 s each on 16 vCPUs (AMD EPYC, Intel Xeon).", "HSE06 single point, 4 runs (171 atoms): 503 to 756 s each on 16 vCPUs (AMD EPYC)."]}